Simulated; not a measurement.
{"formula": "Cd2SeS", "space_group": "P-4m2", "property": "Seebeck coefficient against doping and temperature", "of": {"carriers": "holes"}, "method": {"name": "Boltzmann equation at a constant relaxation time, on r²SCAN's bands with spin–orbit coupling and without rVV10", "program": "The DFT code and BoltzTraP2 26.3.1", "known_error": "In our only tests with gaps over 1 eV in r²SCAN, on three oxides and TiCoSb, whose gaps reach 2.2 eV, it fell short of all 14 measured coefficients, typically by a third."}, "notes": ["BoltzTraP2 interpolated the bands from 192 k-points that symmetry leaves distinct, and misses further points near the edges by about 1 meV.", "Each mass is that of one parabolic band with as many holes and the same conductivity or Seebeck coefficient.", "The values without an axis are for grains of all orientations side by side.", "While one sign of carrier conducts, the coefficient depends on how the relaxation time changes with energy, and not on its length. The second set of values has scattering in proportion to the density of states, which in doped crystals missed measurements by more, nearly always falling short, and sometimes had the wrong sign.", "Doping only moves the Fermi level in the static crystal's bands, which is crude at 10²¹ per cm³. Phonon drag and polarons are left out, and whether the crystal can be so doped or so heated isn't calculated.", "The remaining notes are on the crystal's structure and ground state.", "The gap in r²SCAN+rVV10 is typically 20 to 30% too narrow, by our tests."], "caution": "Some of these results are doubtful; see the notes after them.", "structure": {"cell": {"a": 4.226, "c": 5.973}, "sites": [["Cd", "2g", 0, 0.5, 0.2621], ["Se", "1a", 0, 0, 0], ["S", "1c", 0.5, 0.5, 0.5]], "relaxed_in": "r²SCAN+rVV10", "starting_structure": "a calculated one from the Open Quantum Materials Database"}, "values": {"net_doping_per_cm3": [1e+18, 1e+19, 1e+20, 1e+21], "seebeck_coefficient_microvolt_per_K": {"300 K": [513, 321, 156, 62], "600 K": [640, 443, 256, 116], "900 K": [712, 517, 324, 159]}, "seebeck_coefficient_with_scattering_by_density_of_states_microvolt_per_K": {"300 K": [395, 212, 88, 28], "600 K": [536, 341, 167, 59], "900 K": [504, 416, 229, 89]}, "seebeck_coefficient_by_axis_microvolt_per_K": {"a": {"300 K": [509, 318, 155, 62], "600 K": [639, 442, 256, 117], "900 K": [713, 518, 325, 162]}, "c": {"300 K": [524, 329, 157, 62], "600 K": [643, 446, 257, 114], "900 K": [709, 515, 322, 153]}}, "conductivity_over_relaxation_time_1e18_per_ohm_m_s": {"300 K": [0.033, 0.32, 3.0, 27], "600 K": [0.029, 0.29, 2.9, 27], "900 K": [0.028, 0.28, 2.8, 26]}, "conductivity_over_relaxation_time_by_axis_1e18_per_ohm_m_s": {"a": {"300 K": [0.035, 0.34, 3.2, 28], "600 K": [0.031, 0.31, 3.0, 28], "900 K": [0.029, 0.29, 2.9, 27]}, "c": {"300 K": [0.029, 0.29, 2.8, 25], "600 K": [0.027, 0.27, 2.7, 25], "900 K": [0.026, 0.26, 2.6, 24]}}, "undoped_seebeck_coefficient_microvolt_per_K": {"900 K": -480}, "undoped_seebeck_coefficient_with_scattering_by_density_of_states_microvolt_per_K": {"900 K": -656}, "undoped_seebeck_coefficient_by_axis_microvolt_per_K": {"a": {"900 K": -472}, "c": {"900 K": -496}}, "undoped_conductivity_over_relaxation_time_1e18_per_ohm_m_s": {"900 K": 0.0036}, "undoped_conductivity_over_relaxation_time_by_axis_1e18_per_ohm_m_s": {"a": {"900 K": 0.0036}, "c": {"900 K": 0.0036}}, "undoped_carriers_of_each_sign_per_cm3": {"900 K": 1.8e+16}, "fermi_level_below_the_valence_band_top_eV": {"300 K": [-0.08, -0.01, 0.07, 0.24], "600 K": [-0.23, -0.11, 0.02, 0.22], "900 K": [-0.41, -0.23, -0.05, 0.19]}, "conductivity_mass_in_electron_masses": {"300 K": [0.86, 0.87, 0.93, 1.1], "600 K": [0.96, 0.96, 0.98, 1.0], "900 K": [1.0, 1.0, 1.0, 1.1]}, "seebeck_mass_in_electron_masses": {"300 K": [1.2, 1.2, 1.4, 2.1], "600 K": [1.6, 1.6, 1.7, 2.2], "900 K": [1.9, 1.9, 1.9, 2.2]}, "highest_power_factor_over_relaxation_time_1e10_W_per_m_K2_s": {"300 K": 10, "600 K": 36, "900 K": 67}, "doping_at_that_power_factor_per_cm3": {"300 K": 1e+21, "600 K": 1e+21, "900 K": 1e+21}, "seebeck_coefficient_at_that_power_factor_microvolt_per_K": {"300 K": 62, "600 K": 116, "900 K": 159}, "with_a_coefficient_of_at_least_100_microvolt_per_K": {"highest_power_factor_over_relaxation_time_1e10_W_per_m_K2_s": {"300 K": 8.3}, "doping_at_that_power_factor_per_cm3": {"300 K": 3e+20}, "seebeck_coefficient_at_that_power_factor_microvolt_per_K": {"300 K": 101}}, "gap_of_these_bands_eV": 1.19}, "ground_state": {"method": "r²SCAN+rVV10", "program": "dft", "energy_above_hull_meV_per_atom": 7, "magnetic_order": "none"}, "notes_on_the_results": {"notes": ["The bands have a gap of 1.19 eV, against a gap of 1.26 eV without spin–orbit coupling.", "Within 0.3 eV of their top, the valence bands have maxima at Γ (one valley), at Γ (one valley, 0.04 eV lower) and at Γ (one valley, 0.24 eV lower).", "At 900 K and light doping, the undoped crystal's own electrons and holes shrink the second set's values, which then hang on the gap.", "The undoped values hang on the gap, and the coefficient above all on the assumption that electrons and holes have the same relaxation time. At 900 K they hold only for a perfect crystal, since a real one's defects can outnumber so few carriers. At 300 and 600 K the gap is too wide for the sums to give them.", "The highest power factor is sought among the dopings of 10¹⁷ to 10²¹ per cm³ that give the coefficient the carriers' own sign, and leave the Fermi level within 0.5 eV of the gap. At 300, 600 and 900 K it is still rising at one of those limits. At 300 K its coefficient is under 100 μV/K in size, so the carriers' own conduction of heat would leave a poor thermoelectric."]}, "run_times": {"this_property": ["r²SCAN single point, 2 runs (4 atoms): 4 s (96 k-points) and 8 s (392 k-points) on 4 vCPUs (AMD EPYC).", "r²SCAN single point with band energies, 2 runs (4 atoms, 96 k-points): 6 s (bands at 3 k-points) and 7 s (bands at 78 k-points) on 4 vCPUs (AMD EPYC).", "r²SCAN+SOC single point with band energies, 3 runs (4 atoms, 96 k-points): from 12 s (bands at 16 k-points) to 18 s (bands at 50 k-points) on 4 vCPUs (AMD EPYC), summing to 46 s.", "r²SCAN+SOC single point with band energies (4 atoms, 96 k-points, bands at 91 k-points): 10 s on 16 vCPUs (AMD EPYC).", "BoltzTraP2, band interpolation and Boltzmann transport (4 atoms, 10 bands, 192 irreducible k-points): 11 s on 4 vCPUs (AMD EPYC).", "BoltzTraP2, band interpolation and search for valleys (4 atoms, 10 bands, 192 irreducible k-points): 11 s on 4 vCPUs (AMD EPYC).", "Together these used 8.9 vCPU-minutes."]}}